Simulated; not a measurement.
{"formula": "YPSe3S", "space_group": "P-1", "property": "electronic permittivity and Born charges", "method": {"name": "HSE06 perturbation theory, with the ions held, on the structure from r²SCAN+rVV10", "program": "dft", "known_error": "In our tests of HSE06 on 19 crystals without moments, the electronic permittivity was typically 2% from the measured one, and at worst 35% too low."}, "notes": ["The indices and the reflectance, at normal incidence, hold well below the gap and above the vibrations, and the polarisability is by Clausius and Mossotti's relation. A single permittivity is a mean over directions, and the single index and the reflectance follow from the mean electronic permittivity. The principal indices are listed lowest first, and the birefringence is their spread.", "Tensors have x along a and y in the plane of a and b, and a Born tensor is that of the atom at its site's listed position, with a row for each direction of the field. An element's sites are numbered in the structure's order.", "The structure's stability wasn't tested in HSE06.", "The remaining notes are on the crystal's structure and ground state.", "The gap in r²SCAN+rVV10 is typically 20 to 30% too narrow, by our tests."], "values": {"electronic_permittivity": 5.59, "refractive_index": 2.36, "principal_refractive_indices": [2.193, 2.396, 2.495], "birefringence": 0.301, "reflectance_below_the_gap": 0.164, "electronic_polarisability_Å3_per_formula_unit": 22.4, "electronic_permittivity_tensor": [[6.19, 0.02, -0.22], [0.02, 5.67, 0.25], [-0.22, 0.25, 4.92]], "born_charges_e": [{"site": "Y", "mean": 3.27, "tensor": [[4.27, 0.08, -0.17], [-0.11, 3.39, 0.11], [0.15, 0.26, 2.13]]}, {"site": "P", "mean": 2.18, "tensor": [[2.99, 0.11, -0.22], [0.21, 2.17, 0.31], [-0.54, 0.2, 1.37]]}, {"site": "Se1", "mean": -1.37, "tensor": [[-1.59, -0.16, 0.23], [-0.26, -1.82, 0.18], [0.15, 0, -0.69]]}, {"site": "Se2", "mean": -1.34, "tensor": [[-1.92, 0.09, 0.07], [0.03, -1.32, -0.26], [0.1, -0.25, -0.8]]}, {"site": "Se3", "mean": -1.18, "tensor": [[-1.96, -0.19, -0.03], [-0.13, -0.48, -0.11], [0.09, -0.05, -1.12]]}, {"site": "S", "mean": -1.55, "tensor": [[-1.79, 0.07, 0.13], [0.27, -1.95, -0.23], [0.06, -0.16, -0.9]]}]}, "structure": {"cell": {"a": 6.57, "b": 6.746, "c": 7.033, "alpha": 87.66, "beta": 87.79, "gamma": 84.62}, "sites": [["Y", "2i", 0.2059, 0.2075, 0.0619], ["P", "2i", 0.2987, 0.7579, 0.7956], ["Se", "2i", 0.104, 0.5129, 0.7518], ["Se", "2i", 0.3791, 0.7676, 0.1005], ["Se", "2i", 0.4315, 0.2573, 0.3902], ["S", "2i", 0.0945, 0.0055, 0.7461]], "relaxed_in": "r²SCAN+rVV10", "starting_structure": "a calculated one from the Open Quantum Materials Database"}, "ground_state": {"method": "r²SCAN+rVV10", "program": "dft", "energy_above_hull_meV_per_atom": 1, "magnetic_order": "none"}, "notes_on_the_results": {"notes": ["Light that passes straight through the layers has indices of 2.378 and 2.486, which differ by 0.107."]}, "run_times": {"this_property": ["HSE06 single point (12 atoms, 16 k-points): 24 s on 16 vCPUs (AMD EPYC).", "HSE06 DFPT permittivity and Born charges with their ground state (12 atoms, 16 k-points, further k-points of its own for the field's response): 4.1 min on 16 vCPUs (AMD EPYC).", "Together these used 71 vCPU-minutes."]}}